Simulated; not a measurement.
{"reaction": "[Ce(HSO₄)(H₂O)₇]³⁺ ⇌ [Ce(SO₄)(H₂O)₇]²⁺ + H⁺", "what": "Loss of a proton from Ce(IV) with 1 × sulfate, at a net charge of +3", "ligand": {"name": "sulfate", "as_a_neutral_molecule": "H₂SO₄", "SMILES_without_its_movable_protons,_and_with_its_donors_numbered": "[O-:1]S([O-:2])(=[O:3])=[O:4]"}, "about": "An equilibrium in water at 25 °C and infinite dilution, of the sort that decides what wet etches, cleans and polishes dissolve and keep in solution. A complex here has one central atom, and is given in its lowest form found, with whatever number of bound waters that has. Ions and ligands are crossed to fill series, so many of these species would really precipitate, polymerise or react further, or form too slowly to be seen, and none of that is considered.", "series": ["Loss of a proton from M(IV) with 1 × sulfate, at a net charge of +3", "Loss of a proton from Ce(IV) with 1 × L, at a net charge of +3", "Loss of a proton from Ce(IV) with n × sulfate, at a net charge of +5 − 2n", "Loss of a proton from Ce(IV) with 1 × sulfate, at a net charge of q"], "method": {"solvent": "There are two models of the water, both inside a continuum. The fuller one gives each solute 12 explicit outer waters, beyond any that are bound to its centre. The other has no outer waters. The continuum has no hydrogen bonds, and hydrates small or highly charged ions too weakly, so without outer waters a reaction that neutralises charge is often too favourable by many powers of ten.", "structures": "The learned potential OrbMol-v2, with a cheap continuum and corrections from DFT, searched the number of bound waters, the donors, the protons' places, the shape and the conformation. The lowest forms were then relaxed in B3LYP-D4 by PySCF, in C-PCM water with SMD's radii, with def2-SVP on H to F, def2-TZVP on heavier atoms (less the main groups' f functions), and diffuse functions on N, chalcogens and halogens. They were ranked by their free energy in ωB97M-V, the main method, less 8 kJ/mol for each bound water, which is our estimate of its gain from outer waters. The lowest was given outer waters, as were any close second and any likely form with one or two more bound waters, which may last only among outer ones. The lowest of those was then taken, by that method and the potential's vibrations, or by DFT's own where those were in doubt. It's used in every method. The model with no outer waters uses the form from which that cluster was begun, which needn't be its own lowest. Except under its clusters, a species is described below as it is with no outer waters.", "outer_waters": "The learned potential searched about 250 arrangements of the outer waters on that form, and B3LYP-D4 relaxed the whole of the likeliest cluster in which the solute keeps its protons and ligands. Its vibrations are from one-sided differences of DFT's forces, less the potential's estimate of their anharmonic error. A solute X has the chemical potential of X(H₂O)₁₂, less that of (H₂O)₁₂ at a twelfth of the liquid's concentration. One minimum so stands for the liquid's many arrangements. Bound waters may come off as it relaxes, which leaves more than 12 outer ones, and those further ones are subtracted at water's own chemical potential. The solute's conformation isn't searched again among the waters, so it may keep an inner hydrogen bond that they would really open. A free ligand, or an ion with only water's ligands, usually has the mean of two or three independent searches. Any CCSD(T) value with outer waters is ωB97M-V's, plus what CCSD(T) changes in the reaction without them, in which each proton is for this counted as H₃O⁺ less H₂O. There is none if a species has another form among the waters.", "free_energies": "All methods share the terms for nuclear motion: a rigid rotor with B3LYP-D4's unscaled harmonic vibrations, from differences of its forces, with Grimme's free-rotor entropy for modes under about 100 cm⁻¹. Small imaginary wavenumbers, which waters' nearly free turns often give, count as real. The terms include the spin's multiplicity and the symmetry number, which for a complex and its clusters is that of its donors on the nearest ideal polyhedron, halved if it's chiral and its ligand isn't. A linear complex has the whole molecule's, if that is larger. Other forms, conformers and orbital degeneracy aren't counted. Solutes are at 1 mol/L, and water is the pure liquid.", "stand_ins": "So it searched again, with a closed-shell element standing in for the centre, for the forms and outer waters of [Ce(HSO₄)(H₂O)₈]³⁺, and for the forms and outer waters of [Ce(SO₄)(H₂O)₇]²⁺. DFT relaxed both results with the real element, and the second was taken if it was clearly lower or a new form.", "energies": "Final energies are single points by PySCF, in the def2-TZVPD basis with density fitting, in SMD's continuum of water at 25 °C, with SMD18's radii for Br and I and at least 2 Å for each metal. Elements past Kr have def2's scalar-relativistic core potentials, and there is no other relativity, no spin–orbit coupling and no counterpoise correction. The second continuum is C-PCM, with 1.2 times the van der Waals radii (1.32 Å for H, and at least 2.4 Å for metals) and no surface tensions. The values in a vacuum are on the same structures. There most ions with two or more negative charges don't bind their last electrons, which only the basis holds in. Ce has def2-TZVP, with no diffuse functions.", "water": "With outer waters, a water molecule's chemical potential is the step from (H₂O)₁₂ to (H₂O)₁₃, by the means of about 16 searches of each. Without them, it's that of one molecule in the continuum, at 55.34 mol/L.", "protons": "With outer waters, the proton's chemical potential is calculated, as the step from (H₂O)₁₂ to H⁺(H₂O)₁₂. Without them it isn't calculated: its hydration free energy is −1112.5 kJ/mol, which Tissandier and colleagues derived from measurements (as given by Kelly, Cramer and Truhlar, J. Phys. Chem. B 111, 408).", "properties": "Charges, spins and Wiberg's bond orders are of ωB97M-V's orbitals in SMD, in intrinsic atomic orbitals that are built on the free atoms' Hartree–Fock orbitals. The frontier levels are that calculation's too, where the lowest empty one is often a diffuse state, and the dipole is about the centre of mass.", "tests": "Of 464 species that were searched again with twice the starts, 13 came out over 14 kJ/mol lower with outer waters, which is 2.5 powers of ten in a constant, and 13 as much higher. The largest fall was 25 kJ/mol. Of 925 searches of outer waters on ions that had several, 1 ended over 25 kJ/mol above their middle one, or the lower of two. Such a stray is left out, but wouldn't be noticed in a complex with a ligand, which nearly always has only one. In 189 reactions with no outer waters, ωB97M-V/def2-QZVPPD was 2.9 kJ/mol from the main method on average (4.2% of their free energies' mean size). In 189 reactions with no outer waters, ωB97M-V by Psi4 was 0.9 kJ/mol from the main method on average (1.3% of their free energies' mean size).", "runs": "The runs below include those on rival forms, whose warnings needn't apply to the forms that are used."}, "results": [{"model": "with 12 outer waters", "equation": "[Ce(HSO₄)(H₂O)₇]³⁺ ⇌ [Ce(SO₄)(H₂O)₇]²⁺ + H⁺", "known_error": "Against 183 pKa values of complexes and oxoacids that were measured, or follow from measured constants, ωB97M-V's values with 12 outer waters were 1.6 powers of ten off on average (26% of their mean size), with a mean error of −0.3. The other methods' average misses were: PBE0-D3(BJ) 2.2, r²SCAN-D4 2.6, CCSD(T) 2.1 (on 81). Between like-charged cases that differ only in the ion or the ligand, the 1548 changes were off by 55% of their measured mean size, and 90% of the 1221 of a power of ten or more had the right sign. Within one oxidation state, the 563 changes were off by 80% of their measured mean size, and 85% of the 362 of a power of ten or more had the right sign. The check of ωB97M-V, whose marks were 2 powers of ten, 50% and 85%, was missed. For the 15 with this case's charges, the mean error was −0.6, with a standard deviation of 1.4. Too few have this ion or this ligand to give an error for those.", "scatter": "Independent searches of one solute's outer waters scatter by about 6 kJ/mol, which here is a standard deviation of about 1.4 in the value.", "pKa": {"ωB97M-V": -7.2, "PBE0-D3(BJ)": -6.9, "r²SCAN-D4": -8.6}, "agreement": "The 3 methods agree in sign, and span 1.7, or 24% of ωB97M-V's value. They share the structures and the model of the water, whose errors aren't in that spread."}, {"model": "with no outer waters", "equation": "[Ce(HSO₄)(H₂O)₈]³⁺ ⇌ [Ce(SO₄)(H₂O)₇]²⁺ + H₂O + H⁺", "known_error": "Against 184 pKa values of complexes and oxoacids that were measured, or follow from measured constants, ωB97M-V's values with no outer waters were 3.7 powers of ten off on average (61% of their mean size), with a mean error of −1.6. The other methods' average misses were: PBE0-D3(BJ) 3.7, r²SCAN-D4 3.6, LC-ωPBE-D3(BJ) 3.8, CCSD(T) 4.3 (on 98). Between like-charged cases that differ only in the ion or the ligand, the 1583 changes were off by 91% of their measured mean size, and 87% of the 1256 of a power of ten or more had the right sign. Within one oxidation state, the 564 changes were off by 118% of their measured mean size, and 85% of the 363 of a power of ten or more had the right sign. The check of ωB97M-V, whose marks were 2 powers of ten, 50% and 85%, was missed. For the 15 with this case's charges, the mean error was −6.8, with a standard deviation of 3.8. Too few have this ion or this ligand to give an error for those.", "pKa": {"ωB97M-V": -15.0, "PBE0-D3(BJ)": -12.4, "r²SCAN-D4": -13.7, "LC-ωPBE-D3(BJ)": -13.2}, "agreement": "The 4 methods agree in sign, and span 2.6, or 17% of ωB97M-V's value. They share the structures and the model of the water, whose errors aren't in that spread.", "in_another_continuum": {"ωB97M-V in C-PCM": -20.2}}], "free_energy's_parts_kJ_per_mol": {"ωB97M-V energy in a vacuum": 254.3, "ωB97M-V SMD solvation": 861.3, "the protons' cited hydration": -1112.5, "B3LYP-D4 nuclear motion, with spin and symmetry": -88.7, "total with no outer waters": -85.5, "ωB97M-V change to the model with outer waters": 44.5, "total with 12 outer waters": -41.0}, "species": [{"species": "[Ce(HSO₄)(H₂O)₈]³⁺", "spin": "singlet", "coordination_number": 9, "shape": "tricapped trigonal prismatic", "bonds_to_the_centre": [{"donor": "sulfuryl O of HSO₄", "B3LYP-D4_lengths_Å": [2.312], "ωB97M-V_bond_orders": [0.66]}, {"donor": "H₂O", "B3LYP-D4_lengths_Å": [2.42, 2.423, 2.439, 2.44, 2.466, 2.476, 2.483, 2.573], "ωB97M-V_bond_orders": [0.49, 0.47, 0.46, 0.46, 0.43, 0.43, 0.42, 0.34]}], "ωB97M-V_charges_e": {"Ce": 1.52, "HSO₄": -0.6, "H₂O, on average": 0.26}, "the_ligands'_movable_protons_are_on": {"sulfuryl O": 1}, "most_positive_proton": {"on": "O", "ωB97M-V_charge_e": 0.446, "B3LYP-D4_bond_length_Å": 0.974}, "ωB97M-V_levels_eV": {"highest filled": -11.307, "lowest empty": -3.624}, "ωB97M-V_dipole_D": 35.95, "ωB97M-V_SMD_solvation_energy_kJ_per_mol": -2066.7, "B3LYP-D4_zero_point_energy_kJ_per_mol": 593.2, "symmetry_number": 2, "searched": {"relaxations by the learned potential": 880, "constitutions ranked by DFT": 64, "forms that DFT began to relax": 18}, "other_forms": [{"form": "[Ce(HSO₄)(H₂O)₇]³⁺", "spin": "singlet", "shape": "square antiprismatic", "donors": {"sulfuryl O of HSO₄": 1, "H₂O": 7}, "the_ligands'_movable_protons_are_on": {"sulfuryl O": 1}, "free_energy_above_it_with_no_outer_waters_kJ_per_mol": {"ωB97M-V": -9.2, "PBE0-D3(BJ)": -15.1, "r²SCAN-D4": -7.9, "LC-ωPBE-D3(BJ)": -16.8}}], "B3LYP-D4_harmonic_wavenumbers_cm⁻¹": "28 51 55 81 95 105 116 122 128 134 141 147 154 157 162 165 173 182 184 198 199 213 221 237 240 250 258 264 266 271 280 290 297 311 328 344 350 382 397 402 408 423 472 498 520 533 543 548 554 558 563 586 601 618 666 763 787 833 945 1119 1253 1320 1544 1546 1552 1553 1556 1574 1580 1619 3158 3471 3702 3723 3726 3728 3730 3733 3738 3779 3793 3808 3811 3812 3813 3817 3820", "B3LYP-D4_atoms_Å": "Ce 0.000 0.000 0.000; O 0.534 -0.154 -2.244; S 1.313 0.484 -3.363; O 2.664 0.759 -2.903; O 0.576 1.855 -3.604; O 1.198 -0.248 -4.590; O 2.398 -0.070 -0.320; O 0.462 -2.334 -0.459; O 1.004 -0.796 2.075; O 1.015 1.910 1.219; O -2.039 -0.266 -1.313; O -1.713 1.239 1.270; O -0.390 2.266 -1.154; O -1.579 -1.525 1.145; H 0.835 -1.713 2.353; H -0.011 2.970 -0.596; H -2.845 0.161 -0.974; H 3.039 0.085 0.392; H 0.236 -2.983 0.229; H -1.656 2.208 1.324; H 0.617 2.159 2.070; H -1.601 -1.483 2.117; H 1.354 -2.555 -0.777; H 0.898 -0.240 2.866; H 1.976 1.923 1.357; H -1.339 2.469 -1.238; H -1.948 0.923 2.159; H 0.237 2.217 -2.732; H -1.986 -0.051 -2.260; H -2.505 -1.526 0.851; H 2.774 0.278 -1.161", "forms_compared_with_outer_waters": {"about": "Each is from its own search, and as DFT left it. Their free energies are by ωB97M-V and the learned potential's vibrations, and are unsure by about 10 kJ/mol. ", "forms": [{"form": "[Ce(HSO₄)(H₂O)₇]³⁺", "spin": "singlet", "shape": "dodecahedral", "donors": {"sulfuryl O of HSO₄": 1, "H₂O": 7}, "the_ligands'_movable_protons_are_on": {"sulfuryl O": 1}, "free_energy_kJ_per_mol": 0}, {"form": "[Ce(HSO₄)(H₂O)₇]³⁺", "spin": "singlet", "shape": "square antiprismatic", "donors": {"sulfuryl O of HSO₄": 1, "H₂O": 7}, "the_ligands'_movable_protons_are_on": {"sulfuryl O": 1}, "free_energy_kJ_per_mol": 8}]}, "its_clusters_with_outer_waters": [{"its_form_in_this_cluster": {"form": "[Ce(HSO₄)(H₂O)₇]³⁺", "spin": "singlet", "shape": "dodecahedral", "donors": {"sulfuryl O of HSO₄": 1, "H₂O": 7}, "the_ligands'_movable_protons_are_on": {"sulfuryl O": 1}}, "hydrogen_bonds_given_to_the_outer_waters": 13, "hydrogen_bonds_taken_from_them": 0, "ωB97M-V_charge_on_them_e": 1.02, "B3LYP-D4_bonds_to_the_centre_Å": {"sulfuryl O of HSO₄": [2.341], "H₂O": [2.335, 2.372, 2.385, 2.391, 2.403, 2.492, 2.51]}, "ωB97M-V_chemical_potential_less_that_with_no_outer_waters_kJ_per_mol": -65.2}], "the_first_cluster's_B3LYP-D4_atoms_Å": "Ce 0.000 0.000 0.000; O 1.576 1.349 -1.086; S 2.515 2.468 -0.744; O 3.453 2.036 0.274; O 1.573 3.567 -0.111; O 3.105 3.048 -1.924; O 2.307 -0.711 0.615; O 0.005 -2.071 -1.080; O -0.159 -1.612 1.750; O 0.561 1.119 2.052; O -0.862 0.325 -2.185; O -2.356 -0.308 0.263; O -0.782 2.384 0.069; O -2.497 -2.992 -0.578; H -0.142 -2.595 1.698; H -1.260 2.593 0.918; H -1.377 1.152 -2.343; H 2.353 -0.868 1.588; H -0.899 -2.484 -0.979; H -2.737 -0.104 1.166; H -0.159 1.630 2.495; H -2.323 -3.931 -0.330; H 0.688 -2.747 -0.768; H -0.584 -1.377 2.617; H 1.076 0.594 2.713; H -1.366 2.622 -0.698; H -2.552 -1.252 0.067; H 0.632 3.213 0.007; H -1.215 -0.393 -2.795; H -3.041 -3.023 -1.400; H 2.952 0.005 0.456; O 2.210 -0.565 3.381; H 2.979 -0.236 3.873; H 1.825 -1.263 3.936; O 1.715 -3.851 -0.206; H 1.201 -4.104 0.595; H 2.491 -3.376 0.130; O -0.112 -4.375 1.833; H 0.320 -4.974 2.461; H -0.718 -4.927 1.280; O -1.737 -1.472 -3.892; H -1.040 -2.126 -4.058; H -2.512 -1.997 -3.583; O -1.515 -1.219 4.023; H -1.842 -2.162 4.040; H -1.119 -1.034 4.888; O -4.232 -2.877 1.739; H -3.722 -2.909 0.902; H -4.329 -1.929 1.924; O -3.236 0.339 2.686; H -4.165 0.255 2.949; H -2.707 -0.233 3.301; O -3.907 -2.914 -2.934; H -4.756 -2.442 -2.924; H -4.090 -3.755 -3.384; O -2.163 2.726 -2.210; H -3.134 2.745 -2.207; H -1.888 3.440 -2.808; O -1.898 -5.578 0.181; H -2.613 -6.095 0.586; H -1.539 -6.144 -0.522; O -2.365 -3.713 3.607; H -1.606 -3.980 3.052; H -3.067 -3.469 2.956; O -1.676 2.539 2.563; H -1.894 3.312 3.103; H -2.384 1.863 2.708"}, {"species": "[Ce(SO₄)(H₂O)₇]²⁺", "spin": "singlet", "coordination_number": 9, "shape": "tricapped trigonal prismatic", "bonds_to_the_centre": [{"donor": "sulfuryl O of SO₄", "B3LYP-D4_lengths_Å": [2.323, 2.353], "ωB97M-V_bond_orders": [0.7, 0.65]}, {"donor": "H₂O", "B3LYP-D4_lengths_Å": [2.462, 2.463, 2.463, 2.476, 2.488, 2.497, 2.499], "ωB97M-V_bond_orders": [0.42, 0.42, 0.42, 0.41, 0.41, 0.39, 0.39]}], "ωB97M-V_charges_e": {"Ce": 1.45, "SO₄": -1.1, "H₂O, on average": 0.24}, "most_positive_proton": {"on": "O", "ωB97M-V_charge_e": 0.441, "B3LYP-D4_bond_length_Å": 0.972}, "ωB97M-V_levels_eV": {"highest filled": -10.841, "lowest empty": -2.971}, "ωB97M-V_dipole_D": 32.45, "ωB97M-V_SMD_solvation_energy_kJ_per_mol": -1174.5, "B3LYP-D4_zero_point_energy_kJ_per_mol": 494.8, "symmetry_number": 0.5, "searched": {"relaxations by the learned potential": 880, "constitutions ranked by DFT": 81, "forms that DFT began to relax": 23}, "other_forms": [{"form": "[Ce(SO₄)(H₂O)₇]²⁺", "spin": "singlet", "shape": "square antiprismatic", "donors": {"sulfuryl O of SO₄": 1, "H₂O": 7}, "free_energy_above_it_with_no_outer_waters_kJ_per_mol": {"ωB97M-V": 3.5, "PBE0-D3(BJ)": -6.5, "r²SCAN-D4": 1.2, "LC-ωPBE-D3(BJ)": -2.9}}, {"form": "[Ce(SO₄)(H₂O)₆]²⁺", "spin": "singlet", "shape": "dodecahedral", "donors": {"sulfuryl O of SO₄": 2, "H₂O": 6}, "free_energy_above_it_with_no_outer_waters_kJ_per_mol": {"ωB97M-V": 8.6, "PBE0-D3(BJ)": 1.6, "r²SCAN-D4": 11.0, "LC-ωPBE-D3(BJ)": 0.1}}], "B3LYP-D4_harmonic_wavenumbers_cm⁻¹": "39 62 73 84 95 108 109 114 124 132 136 142 146 157 173 181 185 191 203 214 218 222 227 236 251 251 257 267 272 292 307 312 337 359 378 392 396 432 473 490 507 521 527 547 553 588 592 624 657 703 876 917 1124 1236 1541 1553 1557 1560 1570 1580 1602 3619 3733 3734 3736 3737 3739 3743 3792 3817 3817 3818 3819 3821 3826", "B3LYP-D4_atoms_Å": "Ce 0.000 0.000 0.000; O 1.385 -0.479 1.840; S 2.749 -0.498 1.156; O 2.311 -0.016 -0.232; O 3.669 0.429 1.769; O 3.227 -1.870 1.062; O -1.293 -0.311 2.073; O -2.091 -1.318 -0.369; O 0.547 -2.427 0.056; O 0.428 2.084 1.267; O 0.694 1.862 -1.512; O 0.078 -0.749 -2.343; O -1.959 1.442 -0.388; H -1.827 2.360 -0.677; H 0.189 2.053 2.209; H 0.301 -2.968 -0.711; H 0.096 2.090 -2.243; H -0.246 -1.632 -2.586; H -2.163 -1.771 -1.225; H -0.838 -0.062 2.895; H -2.260 -1.997 0.306; H 1.466 -2.670 0.288; H 1.579 1.772 -1.904; H -2.671 1.074 -0.937; H -2.163 0.122 2.101; H -0.214 -0.146 -3.047; H 0.030 2.895 0.910", "forms_compared_with_outer_waters": {"about": "Each is from its own search, and as DFT left it. Their free energies are by ωB97M-V and B3LYP-D4's vibrations, since the learned potential's were in doubt here.", "forms": [{"form": "[Ce(SO₄)(H₂O)₇]²⁺", "spin": "singlet", "shape": "tricapped trigonal prismatic", "donors": {"sulfuryl O of SO₄": 2, "H₂O": 7}, "free_energy_kJ_per_mol": 0}, {"form": "[Ce(SO₄)(H₂O)₇]²⁺", "spin": "singlet", "shape": "square antiprismatic", "donors": {"sulfuryl O of SO₄": 1, "H₂O": 7}, "free_energy_kJ_per_mol": 5}]}, "its_clusters_with_outer_waters": [{"hydrogen_bonds_given_to_the_outer_waters": 12, "hydrogen_bonds_taken_from_them": 5, "ωB97M-V_charge_on_them_e": 0.68, "B3LYP-D4_bonds_to_the_centre_Å": {"sulfuryl O of SO₄": [2.396, 2.397], "H₂O": [2.384, 2.435, 2.457, 2.475, 2.484, 2.499, 2.546]}, "ωB97M-V_chemical_potential_less_that_with_no_outer_waters_kJ_per_mol": -36.8}], "the_first_cluster's_B3LYP-D4_atoms_Å": "Ce 0.000 0.000 0.000; O 1.716 -0.034 1.673; S 2.961 -0.227 0.812; O 2.324 -0.129 -0.571; O 3.926 0.829 1.024; O 3.481 -1.574 1.019; O -0.996 0.448 2.232; O -1.953 -1.317 0.368; O 0.734 -2.376 0.548; O 0.672 2.298 0.551; O 0.246 1.458 -1.985; O -0.228 -1.273 -2.063; O -2.061 1.289 -0.577; H -1.868 2.255 -0.667; H 0.679 2.473 1.524; H 0.507 -3.029 -0.166; H -0.349 1.262 -2.725; H -0.296 -2.257 -1.958; H -2.618 -1.593 -0.317; H -0.555 1.211 2.696; H -1.861 -2.075 1.006; H 1.684 -2.490 0.744; H 1.165 1.515 -2.366; H -2.742 1.212 0.136; H -1.948 0.690 2.126; H -1.037 -0.968 -2.542; H 0.070 2.966 0.148; O 2.056 1.443 5.068; H 1.795 1.592 5.989; H 1.896 0.478 4.900; O -2.613 -4.531 -0.390; H -3.094 -3.774 -0.785; H -2.421 -4.249 0.525; O 1.617 -1.131 4.263; H 1.671 -0.841 3.329; H 0.670 -1.362 4.377; O -0.219 -3.888 -1.442; H -1.087 -4.245 -1.109; H 0.223 -4.598 -1.929; O -3.606 1.062 1.658; H -4.250 0.341 1.744; H -4.042 1.849 2.023; O 0.386 2.505 3.250; H 1.012 2.179 3.955; H -0.080 3.267 3.624; O -1.159 -1.593 4.123; H -1.175 -0.830 3.499; H -1.778 -1.367 4.833; O -2.566 -0.160 -2.916; H -2.792 0.323 -3.725; H -2.518 0.505 -2.192; O -1.248 3.894 -0.620; H -1.723 4.556 -0.092; H -1.046 4.329 -1.463; O -1.487 -3.373 2.050; H -0.557 -3.312 1.756; H -1.494 -2.878 2.903; O -3.742 -2.146 -1.470; H -3.470 -1.490 -2.156; H -4.656 -1.920 -1.237; O 2.815 1.522 -2.724; H 2.954 0.861 -2.014; H 3.029 1.059 -3.549"}], "run_times": ["a search by a learned potential (OrbMol-v2, with a cheap continuum), with single points by B3LYP-D4 in C-PCM water in PySCF, 2 runs (30 to 34 atoms): 660 to 965 s each on 16 vCPUs (AMD EPYC).", "relaxation of the likeliest forms by B3LYP-D4 in C-PCM water, in PySCF, 6 runs (24 to 31 atoms): 906 to 2,913 s each on 16 vCPUs (AMD EPYC, Intel Xeon).", "a search by a learned potential (OrbMol-v2, with a cheap continuum), with single points and forces by B3LYP-D4 in C-PCM water in PySCF, 4 runs (30 to 34 atoms): 997 to 1,363 s each on 16 vCPUs (AMD EPYC, Intel Xeon).", "a search by a learned potential (OrbMol-v2, with a cheap continuum and a closed-shell stand-in for the centre), with single points and forces by B3LYP-D4 in C-PCM water in PySCF, 2 runs (30 to 31 atoms): 1,061 to 1,492 s each on 16 vCPUs (AMD EPYC, Intel Xeon).", "a search by a learned potential (OrbMol-v2, with a cheap continuum), with single points by B3LYP-D4 in C-PCM water in PySCF (3 atoms): 18 s on 8 vCPUs (AMD EPYC).", "relaxation of the likeliest forms by B3LYP-D4 in C-PCM water, in PySCF (3 atoms): 17 s on 4 vCPUs (AMD EPYC).", "vibrations by B3LYP-D4 in C-PCM water, in PySCF (3 atoms): 5 s on 4 vCPUs (AMD EPYC).", "def2-TZVPD single points in PySCF, in four functionals in SMD water, and in ωB97M-V also in C-PCM and a vacuum (3 atoms): 11 s on 4 vCPUs (AMD EPYC).", "def2-TZVPD single points in PySCF, in four functionals in SMD water, and in ωB97M-V also in C-PCM and a vacuum, 16 runs (24 to 31 atoms): 890 to 1,945 s each on 8 vCPUs (AMD EPYC, Intel Xeon).", "vibrations by B3LYP-D4 in C-PCM water, in PySCF, 4 runs (27 to 31 atoms): 1,138 to 1,606 s each on 32 vCPUs (AMD EPYC, Intel Xeon).", "a search of outer waters by a learned potential (OrbMol-v2, with a cheap continuum), 4 runs (63 to 67 atoms): 1,000 to 2,193 s each on 32 vCPUs (AMD EPYC, Intel Xeon).", "relaxation with outer waters by B3LYP-D4 in C-PCM water, in PySCF, 8 runs (63 to 67 atoms): 1,363 to 4,534 s each on 32 vCPUs (AMD EPYC, Intel Xeon).", "a search of outer waters by a learned potential (OrbMol-v2, with a cheap continuum), with a closed-shell stand-in for the centre, 4 runs (63 to 67 atoms): 1,291 to 2,645 s each on 32 vCPUs (AMD EPYC, Intel Xeon).", "def2-TZVPD single points in PySCF, in three functionals in SMD water, 3 runs (63 to 64 atoms): 1,969 to 2,292 s each on 32 vCPUs (AMD EPYC, Intel Xeon).", "def2-TZVPD single points in PySCF, in three functionals in SMD water (67 atoms): 1,680 s on 60 vCPUs (Intel Xeon).", "vibrations with outer waters by B3LYP-D4 in C-PCM water, in PySCF, 13 runs (63 to 67 atoms): 3,410 to 8,098 s each on 32 vCPUs (AMD EPYC, Intel Xeon).", "vibrations by B3LYP-D4 in C-PCM water, in PySCF (24 atoms): 1,737 s on 16 vCPUs (Intel Xeon)."]}